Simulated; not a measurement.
{"formula": "Sr4Cu2WMoO12", "space_group": "P4/m", "property": "altermagnetism and spin splitting", "method": {"name": "r²SCAN+U (U = 3 eV on Cu, 3 eV on W and 2.7 eV on Mo)", "program": "dft", "known_error": "Its classing of a given order agreed with a second analysis for all 137 antiferromagnets in our tests, so it is as sure as the calculated order and structure."}, "notes": ["The values leave out spin–orbit coupling.", "The remaining notes are on the crystal's structure and ground state.", "In our tests on ten oxides and oxychlorides of divalent Cu, the gap in r²SCAN with a U missed measured ones by 0.4 eV on average, and was from 1.0 too narrow to 0.4 too wide.", "r²SCAN+U can choose the wrong magnetic order, or give one to a crystal that really has none."], "values": {"is_altermagnet": false, "largest_spin_moment_within_a_sphere_μB": 0.73}, "structure": {"cell": {"a": 5.404, "c": 8.489}, "sites": [["Sr", "4i", 0, 0.5, 0.2488], ["Cu", "1a", 0, 0, 0], ["Cu", "1d", 0.5, 0.5, 0.5], ["W", "1b", 0, 0, 0.5], ["Mo", "1c", 0.5, 0.5, 0], ["O", "2g", 0, 0, 0.2739], ["O", "2h", 0.5, 0.5, 0.2253], ["O", "4j", 0.2079, 0.2998, 0], ["O", "4k", 0.1987, 0.7064, 0.5]], "relaxed_in": "r²SCAN+U (U = 3 eV on Cu, 3 eV on W and 2.7 eV on Mo)", "starting_structure": "a calculated one from the Alexandria database"}, "ground_state": {"method": "r²SCAN+U", "program": "dft", "energy_above_hull_meV_per_atom": 25, "magnetic_order": "antiferromagnetic"}, "notes_on_the_results": {"notes": ["In the calculated order, spins are opposed in half of the Cu1–Cu1 pairs at 5.40 Å and in half of the Cu2–Cu2 pairs at 5.40 Å. An element's sites are numbered as they come in the structure. The real crystal's pattern can be another.", "It isn't an altermagnet, since a translation takes one spin's atoms to the other's, which makes the two spins' bands the same at every k-point. None of the orders that were searched is one."]}}